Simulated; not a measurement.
{"formula": "RbGe3TaO9", "space_group": "P-6c2", "property": "band gap", "method": {"name": "HSE06, without phonons or spin–orbit coupling, but for the values that name the coupling", "program": "dft"}, "notes": ["The change that spin–orbit coupling makes to the gap is from HSE06 made self-consistent with it."], "structure": {"cell": {"a": 7.071, "c": 10.194}, "sites": [["Rb", "2a", 0, 0, 0], ["Ge", "6k", 0.4539, 0.0441, 0.25], ["Ta", "2c", "1/3", "2/3", 0], ["O", "6k", 0.4031, 0.2641, 0.25], ["O", "12l", 0.1059, 0.4355, 0.1104]], "relaxed_in": "r²SCAN", "starting_structure": "a measured one from the Crystallography Open Database"}, "values": {"band_gap_eV": 5.53, "gap_type": "indirect", "valence_top_at": "M", "conduction_bottom_at": "Γ", "least_direct_gap_eV": 5.65, "least_direct_gap_at": "Γ", "band_gap_with_spin_orbit_eV": 5.53, "least_direct_gap_with_spin_orbit_eV": 5.64}, "ground_state": {"method": "r²SCAN", "program": "dft", "energy_above_hull_meV_per_atom": 7, "band_gap_eV": 4.35, "band_gap_with_spin_orbit_eV": 4.35, "magnetic_order": "none"}, "notes_on_the_results": {"on_the_method": {"known_error": "In our tests on 35 oxides of early transition metals to which it gave over 4 eV, HSE06's gap was always wider than the measured one, mostly an edge of absorption, by 1.0 eV on average."}}, "run_times": {"this_property": ["HSE06 single point with band energies, 2 runs (28 atoms, 18 k-points): 42 s (bands at 1 k-point) and 50 s (bands at 2 k-points) on 16 vCPUs (AMD EPYC).", "HSE06+SOC single point with band energies (28 atoms, 18 k-points, bands at 1 k-point): 5.7 min on 16 vCPUs (AMD EPYC).", "Together these used 1.9 vCPU-hours."]}}